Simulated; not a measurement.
{"material": "amorphous SiO₂/largely crystalline HfO₂ with an oxide layer of 50% Li and 50% Ta", "family": "dipole layers between amorphous silica and largely crystalline hafnia", "design": {"dopant": "Li", "codopant": "Ta", "share": 50}, "added_cations_1e14_per_cm2": {"Li": 3.63, "Ta": 3.63}, "method": "Learned potentials made this structure. NEP89 quenched the two films, and PET-MAD relaxed them, and then, with every mass set to 25 u, melted the middle of the stack at 5000 K, held it at 3200 K for 4.5 ps, cooled it to 1400 K in 9 ps and then to 100 K, and relaxed it. r²SCAN at 500 eV (PAW, Γ point, dipole correction) then relaxed it for up to 12 steps, towards 0.12 eV/Å. Atoms tagged 0 stayed where the potentials put them, and those tagged 2 moved as one body. The undoped stacks' and crystalline oxides' values were calculated beforehand in the DFT code, with the same PAW files. A threshold shift is the vacuum step of a blank, which is the same stack with a layer of HfO₂, less this stack's.", "check_against_measurements": "This method missed its check: for six elements, differences between mean shifts were 0.32 V off, where 0.25 was allowed and predicting no change gives 0.44. That supports a large change's direction, and not its size. The other quantities are unchecked. No measured shift was compared for Li.", "limits": "There is no silicon channel, gate metal or fixed charge, and the layer was put at the interface by hand. The potentials have no explicit long-range electrostatics. PET-MAD's energies favour large dipoles more than r²SCAN's do, so it probably exaggerates differences between layers. The slab's free faces can set its gap. The melt's height is fixed by an assumed volume for each oxide, which the added thickness mostly repeats.", "note": "This is one small glass. Its step scatters from glass to glass by 0.6 to 1.2 V, depending on the layer, so only the mean of many is a prediction. A state's shares are as the DFT code divides it among the atoms, and another division would give other shares.", "zero_of_the_shifts": "The blank only adds HfO₂ to HfO₂, which should shift nothing, yet its vacuum step lies 0.26 ± 0.05 V from that of the stack with no layer, for an unknown cause. So the zero of these shifts is unsure by about that much, and those from the blank were mostly more negative than the measured ones.", "threshold_shift_of_all_cells_V": {"mean": -0.584, "standard_error": 0.069, "cells": 128, "mean_from_the_stack_with_no_layer": -0.319}, "r2SCAN": {"vacuum_step_hafnia_less_silica_eV": 0.234, "slab_gap_eV": 3.986, "highest_filled_state_shares": {"O": 0.95, "Si": 0.0, "Hf": 0.04, "Ta": 0.0, "Li": 0.0}, "lowest_empty_state_shares": {"O": 0.68, "Si": 0.31, "Hf": 0.0, "Ta": 0.01, "Li": 0.0}, "threshold_shift_V": -0.781, "largest_force_left_eV_per_angstrom": 0.115, "dopants": {"Li": {"effective_coordination_number": 2.73, "oxygen_bond_angstrom": 1.947, "share_of_its_oxygens_on_Si": 0.44, "share_of_its_oxygens_on_Hf": 0.56}, "Ta": {"effective_coordination_number": 4.96, "oxygen_bond_angstrom": 1.937, "share_of_its_oxygens_on_Si": 0.15, "share_of_its_oxygens_on_Hf": 0.7}}, "Si_O_Si_bridges": 43, "oxygens_on_one_Si": 9, "O_O_bonds": 0}, "structure_from_the_learned_potentials": {"cell_angstrom": [10.5, 10.5, 29.0], "elements": "O O Si Si O O O O O Si O O O Si Si Si O O Si O Si O O Si O Si O Si O O O O O O O Si Si O Si O Si Si Si O O O Si Si O Si O O O O Si O O Si O O O O O O Si O O O O O Si O Hf O O O O Hf Hf Hf O O O O O Hf O Hf O Hf O O O O Hf Hf O O Hf O O O Hf Hf Hf O O O O Hf O O Hf O O Hf Hf O O O O O O O O Hf O Hf O O O O Hf O O O Hf Hf O Hf O O Hf O O Ta Li O O Li O Li Ta O O O O O Ta O Li O Ta O", "tags": "01011100010100111110101100111011011000000010000101000001101110110101001122121222111121212111222212121112122211222112112212211112111212212221121211111111111111111111", "positions_angstrom": [[4.548, 9.423, 6.527], [9.892, 3.261, 9.712], [1.286, 8.733, 9.136], [0.068, 1.578, 10.071], [2.005, 7.045, 16.147], [3.554, 0.658, 10.696], [8.358, 1.677, 8.697], [8.595, 7.397, 7.99], [8.01, 4.345, 7.802], [4.333, 6.778, 10.487], [7.079, 8.586, 6.037], [1.154, 1.564, 11.256], [4.397, 6.359, 8.914], [4.321, 5.8, 7.417], [5.854, 8.9, 12.032], [3.74, 0.088, 13.883], [9.463, 9.828, 12.729], [8.507, 5.758, 13.786], [9.816, 4.571, 10.899], [0.946, 1.65, 8.679], [9.382, 7.24, 9.421], [2.76, 8.645, 8.448], [5.951, 1.35, 9.92], [4.638, 4.319, 12.042], [8.089, 6.135, 5.811], [7.242, 4.876, 6.458], [9.433, 0.507, 10.457], [4.402, 1.84, 10.018], [4.915, 9.67, 13.123], [6.336, 0.711, 5.555], [4.943, 8.256, 10.796], [2.806, 6.654, 11.069], [6.229, 2.314, 7.594], [6.54, 7.603, 12.682], [5.68, 4.065, 13.284], [0.662, 1.818, 7.068], [0.393, 9.435, 6.461], [3.767, 2.085, 8.529], [6.037, 2.273, 5.997], [2.039, 2.406, 6.492], [8.977, 3.139, 8.266], [6.831, 1.205, 8.595], [2.157, 0.242, 11.39], [0.237, 0.528, 6.162], [6.647, 10.227, 7.974], [4.456, 2.57, 5.856], [3.451, 2.866, 7.111], [8.723, 9.762, 11.311], [1.895, 8.942, 6.019], [1.985, 5.691, 12.129], [9.952, 2.892, 6.983], [6.951, 3.549, 5.485], [3.434, 4.455, 7.394], [9.718, 8.455, 5.868], [8.378, 7.651, 6.403], [4.458, 3.137, 10.961], [1.306, 6.404, 13.351], [3.227, 8.516, 6.874], [7.09, 9.858, 11.473], [0.848, 4.844, 11.268], [3.308, 10.089, 15.394], [3.613, 6.975, 6.547], [8.067, 7.064, 16.116], [3.136, 4.582, 12.662], [6.135, 9.835, 6.476], [9.11, 5.759, 10.059], [0.512, 7.299, 9.312], [8.947, 8.409, 10.432], [0.296, 9.447, 8.074], [5.799, 5.492, 6.851], [5.637, 4.562, 14.914], [1.438, 9.567, 10.507], [1.508, 0.057, 21.985], [5.343, 8.811, 21.506], [6.466, 8.788, 17.849], [0.14, 0.061, 23.458], [1.012, 7.064, 19.64], [9.345, 1.807, 23.085], [1.508, 7.057, 21.984], [9.345, 8.805, 23.088], [3.982, 1.808, 17.371], [6.556, 5.22, 17.938], [4.027, 0.056, 19.173], [1.875, 3.183, 15.798], [5.388, 7.06, 23.464], [8.265, 3.615, 13.85], [8.2, 0.057, 23.514], [5.102, 5.404, 19.381], [2.62, 1.807, 21.701], [7.665, 7.013, 18.009], [3.974, 5.705, 17.604], [1.23, 1.26, 17.526], [0.141, 7.06, 23.459], [8.2, 3.558, 23.512], [4.093, 8.806, 23.089], [6.757, 7.057, 21.99], [6.83, 1.818, 17.991], [0.093, 5.313, 21.501], [2.926, 10.408, 17.378], [7.868, 1.807, 21.702], [7.7, 9.002, 14.465], [8.943, 8.481, 18.547], [7.87, 3.663, 18.339], [1.508, 3.557, 21.984], [5.058, 8.753, 19.353], [8.2, 7.056, 23.515], [5.389, 0.059, 23.463], [7.869, 5.308, 21.701], [9.613, 2.676, 17.452], [5.181, 1.798, 19.236], [7.871, 8.806, 21.702], [5.389, 3.559, 23.464], [4.092, 5.307, 23.09], [6.522, 3.557, 19.886], [9.283, 3.448, 19.757], [4.093, 1.806, 23.091], [7.75, 10.351, 18.162], [9.068, 5.531, 18.319], [0.094, 8.812, 21.502], [5.342, 5.312, 21.507], [6.51, 7.054, 19.833], [0.14, 3.558, 23.457], [2.948, 3.558, 23.512], [4.113, 1.622, 13.972], [0.074, 0.759, 14.859], [0.146, 1.849, 19.335], [9.331, 0.308, 19.297], [6.758, 0.056, 21.991], [6.472, 0.025, 19.85], [1.579, 5.123, 17.938], [4.35, 3.929, 15.608], [2.948, 0.057, 23.513], [0.185, 5.085, 19.397], [0.093, 1.812, 21.499], [2.622, 8.808, 21.698], [1.344, 3.442, 19.868], [9.344, 5.307, 23.086], [6.756, 3.558, 21.99], [5.342, 1.812, 21.506], [3.163, 3.861, 17.317], [1.283, 0.17, 19.94], [2.947, 7.057, 23.511], [0.15, 9.052, 19.392], [2.62, 5.308, 21.7], [7.939, 1.586, 13.824], [8.761, 0.056, 14.456], [3.077, 3.155, 14.252], [3.898, 7.062, 19.691], [8.468, 0.207, 16.337], [4.91, 1.981, 15.651], [9.923, 3.55, 14.844], [2.02, 7.715, 14.464], [7.346, 7.088, 14.372], [2.407, 10.296, 12.904], [5.171, 5.619, 11.259], [1.437, 8.965, 17.886], [6.998, 3.858, 15.435], [8.91, 3.831, 11.952], [0.3, 2.217, 16.024], [4.087, 3.6, 19.16], [0.015, 5.594, 14.487], [3.842, 8.534, 17.651], [2.484, 7.086, 17.857], [5.729, 6.176, 14.901]]}, "structure_after_r2SCAN": {"cell_angstrom": [10.5, 10.5, 29.0], "elements": "O O Si Si O O O O O Si O O O Si Si Si O O Si O Si O O Si O Si O Si O O O O O O O Si Si O Si O Si Si Si O O O Si Si O Si O O O O Si O O Si O O O O O O Si O O O O O Si O Hf O O O O Hf Hf Hf O O O O O Hf O Hf O Hf O O O O Hf Hf O O Hf O O O Hf Hf Hf O O O O Hf O O Hf O O Hf Hf O O O O O O O O Hf O Hf O O O O Hf O O O Hf Hf O Hf O O Hf O O Ta Li O O Li O Li Ta O O O O O Ta O Li O Ta O", "tags": "01011100010100111110101100111011011000000010000101000001101110110101001122121222111121212111222212121112122211222112112212211112111212212221121211111111111111111111", "positions_angstrom": [[4.548, 9.423, 6.527], [9.921, 3.276, 9.679], [1.286, 8.733, 9.136], [0.084, 1.599, 10.079], [2.078, 6.943, 16.041], [3.553, 0.657, 10.672], [8.358, 1.677, 8.697], [8.595, 7.397, 7.99], [8.01, 4.345, 7.802], [4.359, 6.796, 10.476], [7.079, 8.586, 6.037], [1.175, 1.578, 11.258], [4.397, 6.359, 8.914], [4.321, 5.8, 7.417], [5.921, 8.89, 11.976], [3.795, 0.036, 13.823], [9.524, 9.725, 12.683], [8.565, 5.744, 13.666], [9.844, 4.584, 10.878], [0.946, 1.65, 8.679], [9.383, 7.24, 9.418], [2.76, 8.645, 8.448], [5.951, 1.362, 9.914], [4.646, 4.336, 12.012], [8.089, 6.135, 5.811], [7.242, 4.876, 6.458], [9.447, 0.538, 10.47], [4.403, 1.845, 10.017], [4.953, 9.621, 13.052], [6.336, 0.711, 5.555], [5.002, 8.264, 10.734], [2.83, 6.696, 11.046], [6.229, 2.314, 7.594], [6.642, 7.588, 12.579], [5.685, 4.062, 13.231], [0.662, 1.818, 7.068], [0.393, 9.435, 6.461], [3.767, 2.085, 8.529], [6.037, 2.273, 5.997], [2.039, 2.406, 6.492], [8.977, 3.139, 8.266], [6.831, 1.205, 8.595], [2.164, 0.242, 11.38], [0.237, 0.528, 6.162], [6.647, 10.227, 7.974], [4.456, 2.57, 5.856], [3.451, 2.866, 7.111], [8.749, 9.762, 11.29], [1.895, 8.942, 6.019], [2.004, 5.732, 12.104], [9.952, 2.892, 6.983], [6.951, 3.549, 5.485], [3.434, 4.455, 7.394], [9.718, 8.455, 5.868], [8.378, 7.651, 6.403], [4.446, 3.16, 10.927], [1.332, 6.472, 13.31], [3.227, 8.516, 6.874], [7.121, 9.891, 11.426], [0.874, 4.881, 11.229], [3.387, 9.999, 15.312], [3.613, 6.975, 6.547], [8.314, 7.058, 15.96], [3.145, 4.616, 12.622], [6.135, 9.835, 6.476], [9.107, 5.761, 10.052], [0.512, 7.299, 9.312], [8.948, 8.432, 10.381], [0.296, 9.447, 8.074], [5.799, 5.492, 6.851], [5.738, 4.537, 14.852], [1.429, 9.583, 10.491], [1.696, -0.033, 21.839], [5.531, 8.721, 21.36], [6.629, 8.699, 17.693], [0.328, -0.03, 23.312], [1.189, 6.978, 19.483], [9.534, 1.716, 22.94], [1.696, 6.967, 21.838], [9.534, 8.715, 22.942], [4.116, 1.714, 17.274], [6.716, 5.146, 17.782], [4.211, -0.041, 19.067], [2.013, 3.094, 15.711], [5.576, 6.97, 23.318], [8.429, 3.606, 13.825], [8.388, -0.034, 23.368], [5.272, 5.328, 19.247], [2.808, 1.717, 21.556], [7.835, 6.928, 17.854], [4.105, 5.62, 17.5], [1.351, 1.148, 17.38], [0.329, 6.97, 23.313], [8.388, 3.467, 23.366], [4.281, 8.715, 22.943], [6.945, 6.967, 21.844], [6.998, 1.73, 17.853], [0.281, 5.222, 21.355], [3.065, 10.322, 17.322], [8.056, 1.717, 21.556], [7.651, 9.052, 14.415], [9.096, 8.394, 18.43], [8.036, 3.586, 18.22], [1.696, 3.467, 21.839], [5.229, 8.649, 19.22], [8.388, 6.966, 23.369], [5.577, -0.031, 23.317], [8.057, 5.218, 21.555], [9.777, 2.629, 17.34], [5.36, 1.712, 19.108], [8.059, 8.716, 21.556], [5.577, 3.469, 23.318], [4.28, 5.216, 22.944], [6.694, 3.474, 19.742], [9.446, 3.369, 19.643], [4.281, 1.716, 22.945], [7.919, 10.246, 18.065], [9.224, 5.451, 18.19], [0.282, 8.721, 21.356], [5.53, 5.222, 21.361], [6.691, 6.969, 19.679], [0.328, 3.468, 23.311], [3.136, 3.468, 23.366], [4.17, 1.57, 13.888], [0.182, 0.752, 14.659], [0.302, 1.762, 19.21], [9.501, 0.211, 19.187], [6.946, -0.034, 21.845], [6.653, -0.066, 19.709], [1.718, 5.045, 17.814], [4.475, 3.866, 15.551], [3.136, -0.034, 23.367], [0.333, 4.992, 19.266], [0.281, 1.722, 21.354], [2.81, 8.717, 21.552], [1.52, 3.344, 19.697], [9.532, 5.217, 22.941], [6.945, 3.467, 21.844], [5.53, 1.722, 21.36], [3.285, 3.773, 17.259], [1.47, 0.085, 19.775], [3.135, 6.966, 23.366], [0.306, 8.972, 19.266], [2.808, 5.217, 21.554], [8.024, 1.581, 13.788], [8.835, 0.035, 14.385], [3.176, 3.121, 14.202], [4.069, 6.978, 19.581], [8.718, 0.163, 16.267], [4.994, 1.918, 15.562], [10.078, 3.568, 14.789], [2.108, 7.78, 14.428], [7.438, 7.088, 14.291], [2.444, 10.247, 12.866], [5.19, 5.633, 11.234], [1.575, 8.877, 17.75], [7.114, 3.84, 15.338], [8.961, 3.774, 11.891], [0.441, 2.13, 15.914], [4.266, 3.517, 19.052], [0.138, 5.678, 14.581], [3.984, 8.444, 17.533], [2.609, 7.001, 17.738], [5.855, 6.158, 14.855]]}, "run_times": ["melt and quench of 2 cells with the learned potential PET-MAD, 64 runs (164 atoms): 1,994 to 6,087 s each on 4 vCPUs (AMD EPYC, Intel Xeon).", "r²SCAN relaxation, 128 runs (164 atoms): 133 to 857 s each on 16 vCPUs (AMD EPYC, Intel Xeon).", "HSE06 single point, 4 runs (164 atoms): 592 to 781 s each on 16 vCPUs (AMD EPYC, Intel Xeon)."]}